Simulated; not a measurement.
{"material": "PbTiO₃/AgTaO₃ on SrTiO₃(001)", "family": "junctions of perovskite oxides", "design": {"substrate": "SrTiO3", "face": "001", "first": "PbTiO3", "second": "AgTaO3"}, "junction": "PbTiO₃/AgTaO₃ on SrTiO₃(001)", "structure": "perovskite", "substrate": "SrTiO₃", "face": "(001)", "method": {"program": "dft", "version": "0.2.0 for most permittivities and relaxations of superlattices", "settings": "PAW at 520 eV. Each layer is relaxed in r²SCAN as a strained bulk crystal. Its band edges are those of a dielectric-dependent hybrid, which is PBE0 with its share of exact exchange set once to the inverse of the layer's electronic permittivity in r²SCAN. r²SCAN adds the shifts from a finer k-mesh and from spin–orbit coupling. The potentials at the atoms of an r²SCAN superlattice line up the two layers, whose middles are held while the interfaces relax, and the barriers are the mean of its two interfaces'."}, "check_against_measurements": {"summary": "The barrier for holes was compared with five measured junctions (Schafranek et al., 2011; Treske et al., 2015; Baniecki et al., 2017; Kim et al., 2019; Hoffmann et al., 2026), which are too few for a verdict. Two of the five are photoemission values that their authors think 0.3 and 0.4 eV too small, and two more junctions were left out since laboratories disagree. Its mean error was 0.58 eV in a value, more than the measured values' mean size of 0.34 eV, and 0.43 eV in a change between two junctions, which beats predicting no change (0.73 eV) only through one of the five. Two barriers calculated as 1.1 eV were measured as 0.16 and 0.30 eV, and one calculated as −0.54 eV as 0.15 eV. HSE06, which hadn't been chosen beforehand, did better on the same five, with 0.37 eV in a value and 0.16 eV in a change. The barrier for electrons did worse than predicting no change, with a mean error of 1.2 eV on six junctions, whose values were derived from valence offsets and gaps, or from tunnelling fits that their authors call underestimates (Kim et al., 2017 and 2019; Cho et al., 2021). Alloys and the gaps are unchecked.", "properties": {"barrier for holes": {"bar": "missed, with too few cases, an error in a change of 0.43 eV, against a bar of 0.35 and 0.73 for predicting no change, and an error in a value of 0.58 eV, against a bar of 0.17", "least_change_taken_as_resolved": "0.75 eV"}}, "failed": {"barrier for electrons": "an error in a change of 0.83 eV, against a bar of 0.13 and 0.27 for predicting no change"}}, "warnings": "An alloy is one small ordered cell, the interfaces are undoped, and the atoms don't vibrate. Whether a layer could be grown, or would relax its strain, separate or take another structure, is untested. Each bulk layer keeps a centre of inversion, so a ferroelectric is calculated unpolarised. The superlattice's free planes can polarise. In five junctions with a titanate, barring their moves in the plane changed the r²SCAN line-up by up to 0.05 eV. Relaxed in the DFT code's r²SCAN, eleven alloys' lattice constants lay from 0.1% below to 0.8% above the interpolated ones, so an alloy's strains can be out by that much. Two B cations in equal amounts are in rock-salt order, whose gap may be far from a random alloy's. The layers share an AO plane at one interface and a BO₂ plane at the other, and the barriers are the mean of the two. Those planes leave no charge even where the cations' valences differ, so any electron gas is left out.", "definitions": "The barrier for electrons is the second layer's conduction edge less the first's, and that for holes is the first's valence edge less the second's. Of the four methods, the last is the result, and the only one that the check against measurements speaks of. The substrate only sets the lattice in the plane. Strain is positive under tension, against a lattice that in an alloy is interpolated linearly between calculated ones.", "barriers_from_the_first_layer_into_the_second_eV": {"r²SCAN": {"electrons": 0.246, "holes": 0.249}, "HSE06": {"electrons": 0.112, "holes": 0.676}, "dielectric-dependent hybrid": {"electrons": 0.287, "holes": 0.681}, "that hybrid with spin–orbit coupling": {"electrons": 0.308, "holes": 0.567}}, "calculated_alignment": "straddling (type I)", "layers": [{"material": "PbTiO₃", "is_an_ordered_model_of_an_alloy": false, "strains_along_the_cell_vectors_in_the_plane_percent": [-0.72, -0.72], "principal_strains_in_the_plane_percent": [-0.72, -0.72], "strain_along_the_growth_percent": 0.75, "mean_bonds_A": {"Ti–O": 1.966}, "mean_B_O_B_angles_degrees": {"in the plane": 171.3, "across the plane": 179.8}, "electronic_permittivity_r2scan": 7.59, "share_of_exact_exchange": 0.132, "orbitals_of_the_edges_r2scan": {"valence": {"O 2p": 0.729, "Pb 6s": 0.269}, "conduction": {"Ti 3d": 0.999}}, "gap_eV": {"r²SCAN": 1.809, "HSE06": 2.621, "dielectric-dependent hybrid": 2.442, "that hybrid with spin–orbit coupling": 2.41}, "structure_before_relaxing_A": {"symbols": ["O", "O", "O", "O", "O", "O", "O", "O", "O", "O", "O", "O", "Ti", "Ti", "Ti", "Ti", "Pb", "Pb", "Pb", "Pb"], "cell": [[5.524, 0.0, 0.0], [0.0, 5.524, 0.0], [0.0, 0.0, 7.903139]], "positions": [[1.2429, 1.5191, -0.197571], [4.0049, 1.2429, 0.197571], [1.5191, 4.2811, -0.197571], [4.2811, 4.0049, 0.197571], [0.276211, 0.0, 1.975785], [2.485789, 2.762, 1.975785], [1.5191, 1.2429, 4.14914], [4.2811, 1.5191, 3.753999], [1.2429, 4.0049, 4.14914], [4.0049, 4.2811, 3.753999], [-0.276211, 0.0, 5.927354], [3.038211, 2.762, 5.927354], [0.0, 0.0, 0.0], [2.762, 2.762, 0.0], [0.0, 0.0, 3.951569], [2.762, 2.762, 3.951569], [2.762, 0.0, 1.975785], [0.0, 2.762, 1.975785], [2.762, 0.0, 5.927354], [0.0, 2.762, 5.927354]]}, "structure_after_relaxing_A": {"symbols": ["O", "O", "O", "O", "O", "O", "O", "O", "O", "O", "O", "O", "Ti", "Ti", "Ti", "Ti", "Pb", "Pb", "Pb", "Pb"], "cell": [[5.524, 0.0, 0.0], [0.0, 5.524, 0.0], [0.0, -0.000672, 7.927784]], "positions": [[1.275947, 1.485381, 7.925175], [4.037947, 1.275946, 0.002609], [1.486053, 4.247381, 7.925175], [4.248053, 4.037946, 0.002609], [0.004009, -0.000168, 1.981946], [2.757991, 2.761832, 1.981946], [1.486053, 1.27561, 3.966501], [4.248053, 1.485717, 3.961283], [1.275947, 4.03761, 3.966501], [4.037947, 4.247717, 3.961283], [5.519991, -0.000504, 5.945838], [2.766009, 2.761496, 5.945838], [-0.0, -0.0, -0.0], [2.762, 2.762, -0.0], [0.0, -0.000336, 3.963892], [2.762, 2.761664, 3.963892], [2.761705, -0.000168, 1.981946], [0.000295, 2.761832, 1.981946], [2.762295, -0.000504, 5.945838], [-0.000295, 2.761496, 5.945838]]}}, {"material": "AgTaO₃", "is_an_ordered_model_of_an_alloy": false, "strains_along_the_cell_vectors_in_the_plane_percent": [-0.54, -0.54], "principal_strains_in_the_plane_percent": [-0.54, -0.54], "strain_along_the_growth_percent": 0.44, "mean_bonds_A": {"Ta–O": 1.987}, "mean_B_O_B_angles_degrees": {"in the plane": 159.7, "across the plane": 163.9}, "electronic_permittivity_r2scan": 5.94, "share_of_exact_exchange": 0.168, "orbitals_of_the_edges_r2scan": {"valence": {"O 2p": 0.431, "Ag 4d": 0.563}, "conduction": {"Ta 5d": 1.0}}, "gap_eV": {"r²SCAN": 2.304, "HSE06": 3.408, "dielectric-dependent hybrid": 3.41, "that hybrid with spin–orbit coupling": 3.285}, "structure_before_relaxing_A": {"symbols": ["O", "O", "O", "O", "O", "O", "O", "O", "O", "O", "O", "O", "Ta", "Ta", "Ta", "Ta", "Ag", "Ag", "Ag", "Ag"], "cell": [[5.524, 0.0, 0.0], [0.0, 5.524, 0.0], [0.0, 0.0, 7.879565]], "positions": [[1.2429, 1.5191, -0.197003], [4.0049, 1.2429, 0.197003], [1.5191, 4.2811, -0.197003], [4.2811, 4.0049, 0.197003], [0.276181, 0.0, 1.969891], [2.485819, 2.762, 1.969891], [1.5191, 1.2429, 4.136785], [4.2811, 1.5191, 3.74278], [1.2429, 4.0049, 4.136785], [4.0049, 4.2811, 3.74278], [-0.276181, 0.0, 5.909673], [3.038181, 2.762, 5.909673], [0.0, 0.0, 0.0], [2.762, 2.762, 0.0], [0.0, 0.0, 3.939782], [2.762, 2.762, 3.939782], [2.762, 0.0, 1.969891], [0.0, 2.762, 1.969891], [2.762, 0.0, 5.909673], [0.0, 2.762, 5.909673]]}, "structure_after_relaxing_A": {"symbols": ["O", "O", "O", "O", "O", "O", "O", "O", "O", "O", "O", "O", "Ta", "Ta", "Ta", "Ta", "Ag", "Ag", "Ag", "Ag"], "cell": [[5.524, 0.0, 0.0], [0.0, 5.524, 0.0], [0.0, 0.136939, 7.888269]], "positions": [[1.178247, 1.719462, 7.688302], [3.940247, 1.179477, 0.199967], [1.583753, 4.481462, 7.688302], [4.345753, 3.941477, 0.199967], [0.27963, 0.034235, 1.972067], [2.48237, 2.796235, 1.972067], [1.583753, 1.247947, 4.144102], [4.345753, 1.650993, 3.744168], [1.178247, 4.009947, 4.144102], [3.940247, 4.412993, 3.744168], [5.24437, 0.102704, 5.916202], [3.04163, 2.864704, 5.916202], [0.0, 0.0, 0.0], [2.762, 2.762, 0.0], [0.0, 0.06847, 3.944135], [2.762, 2.83047, 3.944135], [2.748372, 0.034235, 1.972067], [0.013628, 2.796235, 1.972067], [2.775628, 0.102704, 5.916202], [-0.013628, 2.864704, 5.916202]]}}], "superlattice": {"thicknesses_A": {"AgTaO₃": 21.7, "PbTiO₃": 25.8}, "atoms_held": [1, 3, 6, 8, 11, 14, 17, 20, 23, 26, 29, 31, 34, 36, 39, 42, 45, 48, 51, 53, 56, 59, 63, 66, 70, 73, 76, 79, 82, 85, 89, 92, 95, 98, 102, 105, 108, 111, 115, 118], "structure_before_relaxing_A": {"symbols": ["O", "O", "O", "O", "O", "O", "O", "O", "O", "O", "O", "O", "O", "O", "O", "O", "O", "O", "O", "O", "O", "O", "O", "O", "O", "O", "O", "O", "O", "O", "O", "O", "O", "Ta", "Ta", "Ta", "Ta", "Ta", "Ta", "Ta", "Ta", "Ta", "Ta", "Ta", "Ag", "Ag", "Ag", "Ag", "Ag", "Ag", "Ag", "Ag", "Ag", "Ag", "Ag", "O", "O", "O", "O", "O", "O", "O", "O", "O", "O", "O", "O", "O", "O", "O", "O", "O", "O", "O", "O", "O", "O", "O", "O", "O", "O", "O", "O", "O", "O", "O", "O", "O", "O", "O", "O", "O", "O", "O", "Ti", "Ti", "Ti", "Ti", "Ti", "Ti", "Ti", "Ti", "Ti", "Ti", "Ti", "Ti", "Ti", "Pb", "Pb", "Pb", "Pb", "Pb", "Pb", "Pb", "Pb", "Pb", "Pb", "Pb", "Pb", "Pb"], "cell": [[5.524, 0.0, 0.0], [0.0, 5.524, 0.0], [0.0, 0.374398, 47.458038]], "positions": [[1.178247, 1.956921, 47.258071], [1.178247, 1.719462, 7.688302], [1.178247, 1.856401, 15.576571], [3.940247, 1.316416, 8.088236], [3.940247, 1.453355, 15.976505], [1.583753, 4.718921, 47.258071], [1.583753, 4.481462, 7.688302], [1.583753, 4.618401, 15.576571], [4.345753, 4.078416, 8.088236], [4.345753, 4.215355, 15.976505], [0.27963, 0.034235, 1.972067], [0.27963, 0.171174, 9.860336], [0.27963, 0.308113, 17.748605], [2.48237, 2.796235, 1.972067], [2.48237, 2.933174, 9.860336], [2.48237, 3.070113, 17.748605], [1.583753, 1.247947, 4.144102], [1.583753, 1.384886, 12.032371], [1.583753, 1.521825, 19.92064], [4.345753, 1.650993, 3.744168], [4.345753, 1.787932, 11.632437], [4.345753, 1.924871, 19.520706], [1.178247, 4.009947, 4.144102], [1.178247, 4.146886, 12.032371], [1.178247, 4.283825, 19.92064], [3.940247, 4.412993, 3.744168], [3.940247, 4.549932, 11.632437], [3.940247, 4.686871, 19.520706], [5.24437, 0.102704, 5.916202], [5.24437, 0.239643, 13.804471], [3.04163, 2.864704, 5.916202], [3.04163, 3.001643, 13.804471], [3.04163, 3.138582, 21.69274], [0.0, -0.0, -0.0], [0.0, 0.136939, 7.888269], [0.0, 0.273878, 15.776538], [2.762, 2.898939, 7.888269], [2.762, 3.035878, 15.776538], [0.0, 0.06847, 3.944135], [0.0, 0.205409, 11.832404], [0.0, 0.342348, 19.720673], [2.762, 2.83047, 3.944135], [2.762, 2.967409, 11.832404], [2.762, 3.104348, 19.720673], [2.748372, 0.034235, 1.972067], [2.748372, 0.171174, 9.860336], [2.748372, 0.308113, 17.748605], [0.013628, 2.796235, 1.972067], [0.013628, 2.933174, 9.860336], [0.013628, 3.070113, 17.748605], [2.775628, 0.102704, 5.916202], [2.775628, 0.239643, 13.804471], [5.510372, 2.864704, 5.916202], [5.510372, 3.001643, 13.804471], [5.510372, 3.138582, 21.69274], [1.275947, 1.862467, 23.672077], [1.275947, 1.861795, 31.599861], [1.275947, 1.861123, 39.527645], [4.037947, 1.65236, 23.677295], [4.037947, 1.651688, 31.605079], [4.037947, 1.651016, 39.532863], [4.037947, 1.275946, 0.002609], [1.486053, 4.624467, 23.672077], [1.486053, 4.623795, 31.599861], [1.486053, 4.623123, 39.527645], [4.248053, 4.41436, 23.677295], [4.248053, 4.413688, 31.605079], [4.248053, 4.413016, 39.532863], [4.248053, 4.037946, 0.002609], [0.004009, 0.376246, 25.656632], [0.004009, 0.375574, 33.584416], [0.004009, 0.374902, 41.5122], [2.757991, 3.138246, 25.656632], [2.757991, 3.137574, 33.584416], [2.757991, 3.136902, 41.5122], [1.486053, 1.652024, 27.641187], [1.486053, 1.651352, 35.568971], [1.486053, 1.65068, 43.496755], [4.248053, 1.862131, 27.635969], [4.248053, 1.861459, 35.563753], [4.248053, 1.860787, 43.491537], [1.275947, 4.414024, 27.641187], [1.275947, 4.413352, 35.568971], [1.275947, 4.41268, 43.496755], [4.037947, 4.624131, 27.635969], [4.037947, 4.623459, 35.563753], [4.037947, 4.622787, 43.491537], [5.519991, 0.376582, 21.69274], [5.519991, 0.37591, 29.620524], [5.519991, 0.375238, 37.548308], [5.519991, 0.374566, 45.476092], [2.766009, 3.13791, 29.620524], [2.766009, 3.137238, 37.548308], [2.766009, 3.136566, 45.476092], [0.0, 0.376414, 23.674686], [0.0, 0.375742, 31.60247], [0.0, 0.37507, 39.530254], [2.762, 3.138414, 23.674686], [2.762, 3.137742, 31.60247], [2.762, 3.13707, 39.530254], [2.762, 2.762, 0.0], [0.0, 0.376078, 27.638578], [0.0, 0.375406, 35.566362], [0.0, 0.374734, 43.494146], [2.762, 3.138078, 27.638578], [2.762, 3.137406, 35.566362], [2.762, 3.136734, 43.494146], [2.761705, 0.376246, 25.656632], [2.761705, 0.375574, 33.584416], [2.761705, 0.374902, 41.5122], [0.000295, 3.138246, 25.656632], [0.000295, 3.137574, 33.584416], [0.000295, 3.136902, 41.5122], [2.762295, 0.376582, 21.69274], [2.762295, 0.37591, 29.620524], [2.762295, 0.375238, 37.548308], [2.762295, 0.374566, 45.476092], [5.523705, 3.13791, 29.620524], [5.523705, 3.137238, 37.548308], [5.523705, 3.136566, 45.476092]]}, "structure_after_relaxing_A": {"symbols": ["O", "O", "O", "O", "O", "O", "O", "O", "O", "O", "O", "O", "O", "O", "O", "O", "O", "O", "O", "O", "O", "O", "O", "O", "O", "O", "O", "O", "O", "O", "O", "O", "O", "Ta", "Ta", "Ta", "Ta", "Ta", "Ta", "Ta", "Ta", "Ta", "Ta", "Ta", "Ag", "Ag", "Ag", "Ag", "Ag", "Ag", "Ag", "Ag", "Ag", "Ag", "Ag", "O", "O", "O", "O", "O", "O", "O", "O", "O", "O", "O", "O", "O", "O", "O", "O", "O", "O", "O", "O", "O", "O", "O", "O", "O", "O", "O", "O", "O", "O", "O", "O", "O", "O", "O", "O", "O", "O", "O", "Ti", "Ti", "Ti", "Ti", "Ti", "Ti", "Ti", "Ti", "Ti", "Ti", "Ti", "Ti", "Ti", "Pb", "Pb", "Pb", "Pb", "Pb", "Pb", "Pb", "Pb", "Pb", "Pb", "Pb", "Pb", "Pb"], "cell": [[5.524, 0.0, 0.0], [0.0, 5.524, 0.0], [0.0, 0.374398, 47.458038]], "positions": [[1.50662, 1.700568, 47.29875], [1.178247, 1.719462, 7.688302], [1.168215, 1.868354, 15.602757], [3.940247, 1.316416, 8.088236], [3.927436, 1.44583, 15.975903], [1.283923, 4.449737, 47.295774], [1.583753, 4.481462, 7.688302], [1.589386, 4.62866, 15.565825], [4.345753, 4.078416, 8.088236], [4.359461, 4.203828, 15.950003], [0.258495, 0.016454, 1.999533], [0.27963, 0.171174, 9.860336], [0.237743, 0.274245, 17.741781], [2.517632, 2.756404, 1.979061], [2.48237, 2.933174, 9.860336], [2.508197, 3.136092, 17.740459], [1.593572, 1.23815, 4.145967], [1.583753, 1.384886, 12.032371], [1.59765, 1.518023, 19.807708], [4.363832, 1.662033, 3.756949], [4.345753, 1.787932, 11.632437], [4.349545, 1.940824, 19.549088], [1.16778, 3.998356, 4.132722], [1.178247, 4.146886, 12.032371], [1.158384, 4.273492, 19.933703], [3.929059, 4.429781, 3.747125], [3.940247, 4.549932, 11.632437], [3.897642, 4.743252, 19.614408], [5.235012, 0.093028, 5.925459], [5.24437, 0.239643, 13.804471], [3.039913, 2.862241, 5.918204], [3.04163, 3.001643, 13.804471], [2.931716, 3.087783, 21.682623], [-0.006608, -0.034822, 0.074023], [0.0, 0.136939, 7.888269], [0.011514, 0.268829, 15.769991], [2.762, 2.898939, 7.888269], [2.776263, 3.034103, 15.776686], [0.014467, 0.098972, 3.980317], [0.0, 0.205409, 11.832404], [0.041813, 0.3179, 19.721712], [2.77416, 2.864647, 3.933476], [2.762, 2.967409, 11.832404], [2.793512, 3.091784, 19.715511], [2.775522, 0.078989, 1.922329], [2.748372, 0.171174, 9.860336], [2.753983, 0.304781, 17.734487], [0.002501, 2.826388, 1.917384], [0.013628, 2.933174, 9.860336], [0.020971, 3.062907, 17.755462], [2.769917, 0.10903, 5.918723], [2.775628, 0.239643, 13.804471], [5.510027, 2.86737, 5.9157], [5.510372, 3.001643, 13.804471], [5.57034, 3.089366, 21.856378], [1.343877, 1.741761, 23.656576], [1.275947, 1.861795, 31.599861], [1.304729, 1.879436, 39.499631], [4.071272, 1.710977, 23.778312], [4.037947, 1.651688, 31.605079], [4.103782, 1.75345, 39.551534], [4.297126, 1.600137, 0.097426], [1.318919, 4.484884, 23.59944], [1.486053, 4.623795, 31.599861], [1.473875, 4.650558, 39.500809], [4.060858, 4.544657, 23.730162], [4.248053, 4.413688, 31.605079], [4.206295, 4.511543, 39.541632], [3.983921, 4.341196, 0.109045], [-0.035205, 0.343966, 25.658763], [0.004009, 0.375574, 33.584416], [0.074007, 0.458192, 41.511083], [2.643316, 3.157987, 25.662336], [2.757991, 3.137574, 33.584416], [2.719501, 3.231899, 41.503122], [1.323529, 1.762564, 27.652741], [1.486053, 1.651352, 35.568971], [1.380252, 1.814382, 43.547372], [4.089803, 1.741598, 27.616299], [4.248053, 1.861459, 35.563753], [4.188997, 1.84487, 43.427662], [1.305306, 4.477724, 27.67503], [1.275947, 4.413352, 35.568971], [1.397091, 4.588594, 43.544825], [4.067516, 4.544453, 27.639154], [4.037947, 4.623459, 35.563753], [4.125288, 4.601737, 43.431734], [5.355064, 0.441246, 21.685026], [5.453695, 0.389023, 29.625543], [5.519991, 0.375238, 37.548308], [5.400548, 0.464682, 45.485992], [2.716308, 3.124312, 29.624686], [2.766009, 3.137238, 37.548308], [2.906664, 3.228594, 45.462074], [0.111446, 0.361316, 23.683124], [0.0, 0.375742, 31.60247], [-0.00445, 0.299276, 39.514257], [2.878042, 3.114615, 23.683788], [2.762, 3.137742, 31.60247], [2.742806, 3.059696, 39.539919], [2.73506, 2.699715, 0.091138], [0.114572, 0.362837, 27.645072], [0.0, 0.375406, 35.566362], [-0.017291, 0.283419, 43.464923], [2.867295, 3.130927, 27.643115], [2.762, 3.137406, 35.566362], [2.754593, 3.036162, 43.52758], [2.976334, 0.355463, 25.683392], [2.761705, 0.375574, 33.584416], [2.722238, 0.180387, 41.50281], [0.206304, 3.122237, 25.641933], [0.000295, 3.137574, 33.584416], [-0.034759, 2.953244, 41.499411], [2.863261, 0.330548, 21.883409], [2.903163, 0.370588, 29.630667], [2.762295, 0.375238, 37.548308], [2.745104, 0.190768, 45.446815], [5.662258, 3.119946, 29.621848], [5.523705, 3.137238, 37.548308], [5.47539, 2.990337, 45.43888]]}}, "run_times": ["r²SCAN relaxation of a strained layer in the DFT code, 4 runs (20 atoms): 31 to 89 s each on 16 vCPUs (AMD EPYC, Intel Xeon).", "r²SCAN bands and permittivity of a strained layer in the DFT code, 2 runs (20 atoms): 121 to 157 s each on 16 vCPUs (Intel Xeon).", "r²SCAN, HSE06, dielectric-dependent hybrid and spin–orbit levels of a strained layer in the DFT code, 2 runs (20 atoms): 78 to 142 s each on 16 vCPUs (AMD EPYC).", "r²SCAN relaxation of the superlattice (120 atoms): 456 s on 16 vCPUs (Intel Xeon)."]}